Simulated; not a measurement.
{"formula": "BaMoO4", "space_group": "I4_1/a", "property": "the elastic constants, and the bulk, shear and Young's moduli", "method": {"name": "small strains, starting from the crystal as relaxed in rev-vdW-DF2", "program": "VASP 6.6.1", "run_in": "rev-vdW-DF2", "as_run": ["VASP strained the relaxed crystal, in rev-vdW-DF2."], "in_general": "The cell is strained slightly along each independent direction, its atoms are relaxed, and the elastic constants are read from the stresses, in the ground state's own method and magnetic order. The moduli are Hill's means for a dense polycrystal at 0 K. They say how a perfect crystal gives at first, and nothing of when it yields or breaks. Our DFT code, VASP or ABINIT gives the forces and stresses, and our own scripts fit the constants to them. Outside our DFT code they also relax the atoms, and they correct VASP's stress for its cutoff."}, "notes": ["VASP strained the relaxed crystal, in rev-vdW-DF2."], "values": {"bulk_modulus_in_GPa": 62, "shear_modulus_in_GPa": 26, "Young's_modulus_in_GPa": 67}, "structure": {"origin_choice": 2, "cell": {"a": 5.605, "c": 12.764}, "sites": [["Ba", "4a", 0, 0.25, 0.125], ["Mo", "4b", 0, 0.25, 0.625], ["O", "16f", 0.122, 0.016, 0.7029]], "relaxed_in": "rev-vdW-DF2", "starting_structure": "a measured one from the Crystallography Open Database"}, "notes_on_the_results": {"notes": ["Elastic constants in GPa (atoms relaxed under strains of about 1%, x along a and y in the plane of a and b): C₁₁ = 96.0, C₁₂ = 55.5, C₁₃ = 44.2, C₃₃ = 84.7, C₄₄ = 28.4, C₆₆ = 34.5, C₁₆ = −11.3.", "A polycrystal, by Hill's mean: bulk modulus 62.3 GPa, shear modulus 25.5 GPa, Young's modulus 67.4 GPa, Poisson's ratio 0.32."]}, "run_times": {"this_calculation": ["The learned potential PET-OMat, finite-difference Hessian to precondition DFT's relaxation, 5 runs (12 atoms): 9 to 10 s each on 4 vCPUs (Intel Xeon), summing to 47 s.", "VASP, rev-vdW-DF2 relaxation in a fixed cell for the elastic constants, 5 runs (12 atoms, 5×5×5 k-mesh): from 2.0 min (2 steps) to 14 min (4 steps) on 16 vCPUs, summing to 40 min.", "Together these used 11 vCPU-hours."]}}